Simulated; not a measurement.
{"material": "Pm-3m PdCu₃(110) on Fm-3m TiC(100)", "family": "joints between two conductors", "design": {"substrate": "TiC", "film": "PdCu3", "fit": 1}, "method": "One abrupt interface between two stoichiometric slabs in vacuum, at 0 K, with the film strained to the substrate. Indices are on the axes of each space group's standard setting. Each crystal was relaxed beforehand in r²SCAN+rVV10 in VASP. The learned potential PET-MAD ranked its faces and endings, and with D3 chose the arrangement, and but for magnetic metals and some other magnets set the film's thinning and inner displacements and each slab's far face, which DFT holds as they are. r²SCAN+rVV10 in our DFT code (PAW, 480 eV, dipole correction) relaxed up to 6 Å on each side of the interface, and the same atoms of each slab alone, for up to three pairs of endings. The values are those of the pair with the highest work of separation less the cost of its two cuts, which is the potential's less what the bare slabs gain in DFT.", "check_against_measurements": {"summary": "The works were compared with published values for 30 pairs. The 6 pairs of solid elements, whose values rest on estimated surface energies, were 0.27 J/m² off (root mean square), but the 24 of a metal on a carbide, nitride or boride, mostly measured as liquid drops and then raised by 28% (the median by which the solid metals' calculated surface energies exceed their liquids' measured surface tensions), were 1.3 J/m² too high on average, and their differences hardly beat predicting none (1.15 against 1.26 J/m²). The work functions of 41 faces, nearly all of elements, were 0.31 eV off, and 0.11 eV too low on average. Works between other compounds, and the distance, are unchecked. About a fifth of the library was added after this comparison: most of its magnets, ordered alloys and semimetals, every crystal of over 24 atoms, and those with Pr, Nd or a noble gas.", "properties": {"work of separation": {"bar": "missed, with an error in a change of 1.18 J/m², against a bar of 0.45 and 1.44 for predicting no change", "least_change_taken_as_resolved": "1.45 J/m²"}, "contact potential": {"bar": "missed, with an error in a change of 0.41 eV, against a bar of 0.30 and 0.82 for predicting no change", "least_change_taken_as_resolved": "0.45 eV"}}}, "warnings": ["Nothing tests how far the two crystals would react in time, or whether this interface could be grown. Other faces, endings or oxygen contents can give very different values."], "caution": "Some of these results are doubtful; see the notes after them.", "substrate": {"formula": "TiC", "space_group": "Fm-3m", "lattice_lengths_A": [4.326, 4.326, 4.326], "face": "(100)", "cells_in_the_ending": 1, "outer_planes_before_relaxing": "TiC, TiC at 2.2 Å", "on_the_relaxed_bare_face": "each element's outermost atom lies at a depth of 0.0 Å for C and 0.1 Å for Ti", "bare_work_function_eV": 4.59}, "film": {"formula": "PdCu3", "space_group": "Pm-3m", "lattice_lengths_A": [3.665, 3.665, 3.665], "face": "(110)", "cells_in_the_ending": 1, "outer_planes_before_relaxing": "PdCu, Cu₂ at 1.3 Å, PdCu at 2.6 Å", "on_the_relaxed_bare_face": "each element's outermost atom lies at a depth of 0.0 Å for Pd and 0.1 Å for Cu", "note": "The lattice lengths are the unstrained crystal's, and the bare levels the strained film's.", "bare_work_function_eV": 4.41}, "fit": "3 cells of PdCu₃(110) on 6 of TiC(100), with [1-11] along [011], in 56.1 Å² and 132 atoms; the film is strained by +2.2% and −3.6% in the plane and +0.9% along its normal", "values": {"work_of_separation_J_per_m2": 2.57, "shortest_distance_across_A": 1.93, "contact_potential_eV": -0.18}, "standard_errors": {}, "definitions": {"work_of_separation_J_per_m2": "The energy to part the interface into two relaxed slabs, with the film still strained.", "shortest_distance_across_A": "The shortest distance between an atom of the substrate and one of the film.", "contact_potential_eV": "The film's work function less the substrate's, on the bare faces that join."}, "search": ["the learned potential PET-MAD, with D3's dispersion, relaxed 32 placings of 2 pairs of endings, and has a work of separation of 2.96 J/m² for this one", "TiC ends, before relaxing and in one cell of its face, in TiC, TiC at 2.2 Å", "PdCu₃ ends, before relaxing and in one cell of its face, in PdCu, Cu₂ at 1.3 Å, PdCu at 2.6 Å"], "other_endings": ["in the same DFT with PdCu₃ ending in Cu₂, PdCu at 1.3 Å, Cu₂ at 2.6 Å, which ranks 0.29 J/m² behind: contact potential +0.04 eV and work of separation 2.27 J/m², with a bare work function of 4.63 eV for PdCu₃ and Cu–C nearest across (its joined cell's furthest atom, of Pd, moved 0.97 Å)"], "bonding": "shortest distance across 1.93 Å (Cu–C, the film's atom first); contacts within 1.17 times their covalent radii and 0.7 Å of both atoms' shortest: Cu–C 5.3 per nm² at 1.93–2.09 Å, Pd–C 5.3 per nm² at 2.11–2.30 Å, Pd–Ti 7.1 per nm² at 2.53–2.93 Å, Cu–Ti 5.3 per nm² at 2.54–2.62 Å", "structure": {"cell_A": [[6.118, 0.0, 0.0], [0.0, 9.177, 0.0], [0.0, 0.0, 38.4]], "symbols": "Ti C Ti C Ti C Ti C Ti C Ti C Ti C Ti C Ti C Ti C Ti C Ti C Ti C Ti C Ti C Ti C Ti C Ti C Ti C Ti C Ti C Ti C Ti C Ti C Ti C Ti C Ti C Ti C Ti C Ti C Ti C Ti C Ti C Ti C Ti C Ti C Cu Cu Pd Cu Cu Cu Pd Cu Cu Cu Pd Cu Cu Cu Pd Cu Cu Cu Pd Cu Cu Cu Pd Cu Cu Cu Pd Cu Cu Cu Pd Cu Cu Cu Pd Cu Cu Cu Pd Cu Cu Cu Pd Cu Cu Cu Pd Cu Cu Cu Pd Cu Cu Cu Pd Cu Cu Cu Pd Cu", "substrate_atoms": 72, "positions_from_the_learned_potential_A": [[1.53, 1.53, 7.11], [6.12, 0.0, 7.01], [6.12, 0.0, 9.2], [1.53, 1.53, 9.18], [1.53, 1.53, 11.34], [6.12, 9.18, 11.34], [0.0, 0.0, 13.5], [1.53, 1.53, 13.51], [1.53, 1.52, 15.65], [6.12, 9.17, 15.68], [0.01, 9.16, 17.74], [1.55, 1.53, 17.82], [1.53, 4.59, 7.11], [6.12, 3.06, 7.01], [6.12, 3.06, 9.2], [1.53, 4.59, 9.18], [1.53, 4.59, 11.34], [6.12, 3.06, 11.34], [0.0, 3.06, 13.49], [1.53, 4.59, 13.51], [1.54, 4.6, 15.63], [0.01, 3.06, 15.66], [0.03, 3.09, 17.7], [1.53, 4.59, 17.8], [1.53, 7.65, 7.11], [6.12, 6.12, 7.01], [6.12, 6.12, 9.2], [1.53, 7.65, 9.18], [1.53, 7.65, 11.34], [6.12, 6.12, 11.34], [6.12, 6.12, 13.49], [1.53, 7.64, 13.51], [1.52, 7.64, 15.65], [6.11, 6.11, 15.66], [6.1, 6.07, 17.71], [1.51, 7.64, 17.86], [4.59, 1.53, 7.11], [3.06, 0.0, 7.01], [3.06, 0.0, 9.2], [4.59, 1.53, 9.18], [4.59, 1.53, 11.34], [3.06, 9.18, 11.34], [3.06, 0.0, 13.5], [4.59, 1.53, 13.51], [4.6, 1.53, 15.64], [3.06, 9.17, 15.67], [3.05, 9.17, 17.71], [4.61, 1.53, 17.82], [4.59, 4.59, 7.11], [3.06, 3.06, 7.01], [3.06, 3.06, 9.2], [4.59, 4.59, 9.18], [4.59, 4.59, 11.34], [3.06, 3.06, 11.34], [3.06, 3.06, 13.5], [4.59, 4.59, 13.51], [4.58, 4.58, 15.65], [3.06, 3.05, 15.67], [3.06, 3.04, 17.75], [4.59, 4.58, 17.82], [4.59, 7.65, 7.11], [3.06, 6.12, 7.01], [3.06, 6.12, 9.2], [4.59, 7.65, 9.18], [4.59, 7.65, 11.34], [3.06, 6.12, 11.34], [3.06, 6.12, 13.5], [4.59, 7.65, 13.52], [4.59, 7.65, 15.64], [3.06, 6.13, 15.69], [3.07, 6.16, 17.76], [4.57, 7.67, 17.93], [2.07, 3.36, 31.39], [0.13, 4.87, 31.39], [4.16, 4.11, 30.26], [0.08, 2.58, 30.24], [0.08, 4.88, 28.91], [2.12, 3.35, 28.91], [0.08, 2.58, 27.62], [4.16, 4.11, 27.63], [2.12, 3.35, 26.35], [0.08, 4.88, 26.35], [4.16, 4.12, 25.04], [0.08, 2.59, 25.04], [0.11, 4.87, 23.77], [2.09, 3.36, 23.75], [0.02, 2.57, 22.32], [4.15, 4.13, 22.48], [2.15, 3.34, 21.27], [0.04, 4.94, 21.3], [4.3, 4.17, 19.88], [5.35, 1.71, 19.62], [4.11, 6.42, 31.39], [2.17, 7.93, 31.39], [0.08, 7.17, 30.26], [2.12, 5.64, 30.24], [2.11, 7.94, 28.91], [4.16, 6.41, 28.91], [2.12, 5.64, 27.62], [0.08, 7.17, 27.63], [4.16, 6.41, 26.35], [2.12, 7.94, 26.35], [0.08, 7.17, 25.04], [2.12, 5.64, 25.04], [2.12, 7.92, 23.77], [4.16, 6.39, 23.75], [2.16, 5.7, 22.33], [0.11, 7.17, 22.46], [4.23, 6.44, 21.11], [2.26, 8.08, 21.19], [0.46, 7.27, 19.87], [1.77, 5.01, 19.68], [0.03, 0.3, 31.39], [4.2, 1.81, 31.39], [2.12, 1.06, 30.26], [4.16, 8.7, 30.24], [4.15, 1.82, 28.91], [0.08, 0.29, 28.91], [4.16, 8.7, 27.62], [2.12, 1.05, 27.63], [0.08, 0.29, 26.35], [4.16, 1.82, 26.35], [2.12, 1.06, 25.04], [4.16, 8.7, 25.04], [4.17, 1.83, 23.81], [0.06, 0.31, 23.82], [4.18, 8.7, 22.51], [2.04, 1.03, 22.52], [0.09, 0.2, 21.3], [3.93, 1.79, 21.37], [1.85, 1.24, 19.88], [4.33, 8.51, 19.84]], "relaxed_positions_A": [[1.53, 1.53, 7.11], [6.12, 0.0, 7.01], [6.12, 0.0, 9.2], [1.53, 1.53, 9.18], [1.53, 1.53, 11.34], [6.12, 9.18, 11.34], [-0.0, 0.0, 13.5], [1.53, 1.53, 13.51], [1.53, 1.52, 15.64], [6.11, 9.17, 15.67], [0.01, 9.16, 17.75], [1.54, 1.53, 17.82], [1.53, 4.59, 7.11], [6.12, 3.06, 7.01], [6.12, 3.06, 9.2], [1.53, 4.59, 9.18], [1.53, 4.59, 11.34], [6.12, 3.06, 11.34], [-0.0, 3.06, 13.5], [1.53, 4.59, 13.51], [1.54, 4.59, 15.63], [0.0, 3.06, 15.66], [0.03, 3.07, 17.71], [1.53, 4.58, 17.81], [1.53, 7.65, 7.11], [6.12, 6.12, 7.01], [6.12, 6.12, 9.2], [1.53, 7.65, 9.18], [1.53, 7.65, 11.34], [6.12, 6.12, 11.34], [6.12, 6.12, 13.49], [1.53, 7.65, 13.51], [1.52, 7.64, 15.64], [6.11, 6.12, 15.66], [6.1, 6.07, 17.72], [1.5, 7.63, 17.88], [4.59, 1.53, 7.11], [3.06, 0.0, 7.01], [3.06, 0.0, 9.2], [4.59, 1.53, 9.18], [4.59, 1.53, 11.34], [3.06, 9.18, 11.34], [3.06, 0.0, 13.49], [4.59, 1.53, 13.51], [4.59, 1.53, 15.64], [3.06, 9.17, 15.67], [3.04, 9.18, 17.73], [4.6, 1.53, 17.82], [4.59, 4.59, 7.11], [3.06, 3.06, 7.01], [3.06, 3.06, 9.2], [4.59, 4.59, 9.18], [4.59, 4.59, 11.34], [3.06, 3.06, 11.34], [3.06, 3.06, 13.5], [4.59, 4.59, 13.51], [4.58, 4.59, 15.64], [3.06, 3.06, 15.67], [3.06, 3.05, 17.75], [4.59, 4.58, 17.84], [4.59, 7.65, 7.11], [3.06, 6.12, 7.01], [3.06, 6.12, 9.2], [4.59, 7.65, 9.18], [4.59, 7.65, 11.34], [3.06, 6.12, 11.34], [3.06, 6.12, 13.5], [4.59, 7.65, 13.52], [4.58, 7.65, 15.63], [3.06, 6.13, 15.68], [3.06, 6.15, 17.77], [4.56, 7.66, 17.95], [2.08, 3.38, 31.48], [0.13, 4.89, 31.48], [4.17, 4.14, 30.36], [0.09, 2.61, 30.34], [0.08, 4.9, 29.0], [2.13, 3.38, 29.0], [0.09, 2.61, 27.72], [4.17, 4.14, 27.73], [2.13, 3.38, 26.44], [0.09, 4.9, 26.44], [4.17, 4.14, 25.13], [0.09, 2.61, 25.13], [0.13, 4.9, 23.84], [2.09, 3.38, 23.83], [0.02, 2.58, 22.4], [4.16, 4.16, 22.54], [2.16, 3.37, 21.36], [0.06, 4.94, 21.36], [4.3, 4.17, 19.9], [5.27, 1.68, 19.65], [4.12, 6.44, 31.48], [2.17, 7.95, 31.48], [0.09, 7.2, 30.36], [2.13, 5.67, 30.34], [2.12, 7.96, 29.0], [4.17, 6.43, 29.0], [2.13, 5.67, 27.72], [0.09, 7.2, 27.73], [4.17, 6.43, 26.44], [2.13, 7.96, 26.44], [0.09, 7.2, 25.13], [2.13, 5.67, 25.13], [2.14, 7.94, 23.85], [4.17, 6.41, 23.83], [2.18, 5.74, 22.36], [0.14, 7.2, 22.52], [4.29, 6.45, 21.19], [2.28, 8.14, 21.21], [0.5, 7.24, 19.91], [1.75, 4.94, 19.69], [0.04, 0.32, 31.48], [4.21, 1.83, 31.48], [2.13, 1.08, 30.36], [4.16, 8.73, 30.34], [4.16, 1.84, 29.0], [0.09, 0.32, 29.0], [4.17, 8.73, 27.72], [2.13, 1.08, 27.73], [0.09, 0.32, 26.44], [4.17, 1.85, 26.44], [2.13, 1.08, 25.13], [4.17, 8.73, 25.13], [4.17, 1.85, 23.89], [0.07, 0.33, 23.89], [4.19, 8.71, 22.57], [2.04, 1.04, 22.59], [0.09, 0.22, 21.33], [3.92, 1.81, 21.44], [1.83, 1.31, 19.9], [4.36, 8.46, 19.87]], "largest_force_eV_per_A": 0.016}, "notes_on_the_results": {"warnings": ["The joined cell has rearranged, moving an atom of Cu in PdCu₃ by 1.3 Å, and another search could end elsewhere."]}, "run_times": ["structure search with the learned potential PET-MAD and D3 (132 atoms): 210 s on 16 vCPUs (AMD EPYC).", "r²SCAN+rVV10 relaxation of a slab in our DFT code, 5 runs (60 to 132 atoms): 89 to 528 s each on 16 vCPUs (Intel Xeon).", "r²SCAN+rVV10 single point of a slab in our DFT code, 5 runs (60 to 132 atoms): 111 to 548 s each on 16 vCPUs (Intel Xeon)."]}